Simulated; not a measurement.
{"formula": "C2H2F3KO4S", "space_group": "P2_1/c", "property": "orbital make-up of the electronic states", "method": {"name": "r²SCAN+rVV10, with Löwdin's projections of the states", "program": "our DFT code", "known_error": "In our tests on 61 crystals, our DFT code and VASP agreed within 0.05 eV on a centre and 1 point on a share nine times in ten, but another choice of orbitals often changes a share by 10 to 60% of itself, and typically moves a centre by 0.1 eV, or by 0.3 for an early metal's d and 0.7 for a metal's p."}, "notes": ["Our DFT code projects the states on free atoms' orbitals, made orthogonal by Löwdin's method, and our own script averages over energy, so counts and shares are approximate.", "A shell's centre is the mean energy of the middle 80% of its filled states, over all its element's atoms, and its marks are the means around their 10% and 90% points. Its count includes its share of the bonds, so a formally empty shell has one too.", "What a shell has below the lowest energy that is counted, as in the 2s bands of N, O and F, is left out, so its count can be short.", "Energies are from the valence-band top, and states are counted down to −12 eV, or −17 for K 3p. A shell may have gaps between its marks, so its centre is a mean and needn't be a level. Weight in a distant band can pull a mark far out, and the centre too.", "The shares of the highest filled and the lowest empty state are means over any states that are degenerate with them. Those within 0.3 eV can differ, since a flatter band nearby can outweigh that state.", "The remaining notes are on the crystal's structure and ground state.", "The gap in r²SCAN+rVV10 is typically 20 to 30% too narrow, by our tests."], "caution": "Some of these results are doubtful; see the notes after them.", "structure": {"cell": {"a": 11.562, "b": 6.97, "c": 8.917, "beta": 107.25}, "sites": [["K", "4e", 0.0681, 0.1679, 0.2109], ["H", "4e", 0.261, 0.6359, 0.466], ["H", "4e", 0.4049, 0.7477, 0.543], ["C", "4e", 0.3331, 0.6698, 0.5729], ["C", "4e", 0.3836, 0.0163, 0.1518], ["O", "4e", 0.076, 0.6851, 0.5931], ["O", "4e", 0.1444, 0.5273, 0.2478], ["O", "4e", 0.1418, 0.5411, 0.9724], ["O", "4e", 0.2909, 0.7191, 0.1809], ["S", "4e", 0.153, 0.6447, 0.117], ["F", "4e", 0.2993, 0.1191, 0.1949], ["F", "4e", 0.4225, 0.1262, 0.0532], ["F", "4e", 0.4763, -0.0107, 0.2823]], "relaxed_in": "r²SCAN+rVV10", "starting_structure": "a measured one from the Crystallography Open Database"}, "values": {"filled_shells": {"K 3p": {"electrons_per_atom": 6.0, "centre_eV": -10.58, "lower_mark_eV": -10.8, "upper_mark_eV": -10.3}, "H 1s": {"electrons_per_atom": 0.7, "centre_eV": -4.88, "lower_mark_eV": -8.9, "upper_mark_eV": -1.5}, "C 2p": {"electrons_per_atom": 2.1, "centre_eV": -6.04, "lower_mark_eV": -8.9, "upper_mark_eV": -2.2}, "O 2p": {"electrons_per_atom": 4.8, "centre_eV": -2.65, "lower_mark_eV": -6.8, "upper_mark_eV": -0.2}, "S 3p": {"electrons_per_atom": 1.3, "centre_eV": -5.71, "lower_mark_eV": -8.5, "upper_mark_eV": -3.0}, "F 2p": {"electrons_per_atom": 5.3, "centre_eV": -5.07, "lower_mark_eV": -9.0, "upper_mark_eV": -3.2}}, "shares_within_0.3_eV_of_the_valence_band_top_percent": {"O 2p": 97, "C 2p": 1, "H 1s": 1, "the rest": 1}, "shares_within_0.3_eV_of_the_conduction_band_bottom_percent": {"C 2p": 10, "H 1s": 6, "O 2p": 5, "F 2p": 2, "the rest": 78}, "shares_of_the_highest_filled_state_percent": {"O 2p": 99, "the rest": 1}, "shares_of_the_lowest_empty_state_percent": {"C 2p": 8, "H 1s": 7, "O 2p": 4, "F 2p": 1, "the rest": 80}}, "ground_state": {"method": "r²SCAN+rVV10", "program": "our DFT code", "energy_above_hull_meV_per_atom": 221, "magnetic_order": "none"}, "notes_on_the_results": {"notes": ["The highest energy at which K 3p holds most of the states is −10.27 eV, and the next band begins 1.10 eV above that.", "The rest of the states lies in shells that aren't named, such as most elements' outer s, or in no orbital, as between the atoms. At the conduction-band bottom it is so large that the named shells are a poor description. Most metals' empty p shells aren't projected on, so their neighbours' counts and shares take in part of that weight.", "The remaining notes are on the crystal's structure and ground state.", "Its volume ends 5% smaller than in the measured structure from which it began. The calculation leaves out thermal and zero-point expansion."]}, "run_times": {"this_property": ["Our DFT code, r²SCAN+rVV10 single point with density of states (52 atoms, 36 k-points, 280-point k-mesh for the density of states): 1.7 min on 16 vCPUs (AMD EPYC)."]}}